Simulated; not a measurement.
{"formula": "Y2RhGe2", "space_group": "C2/m", "property": "electric field gradients and quadrupole couplings", "method": {"name": "r²SCAN", "program": "dft", "known_error": "In our tests on 74 crystals, 83 quadrupole couplings of various elements lay typically 10% from the measured ones, and within 25% four times in five, though small ones can be far off."}, "notes": ["The gradients are for atoms at rest. Vzz is the tensor's principal value of largest size. A coupling is the size of eQVzz/h, for the isotope's tabulated quadrupole moment Q (Stone, IAEA, INDC(NDS)-0833, 2021). A site's number counts its element's sites in the structure's order."], "caution": "Some of these results are doubtful; see the notes after them.", "structure": {"cell": {"a": 10.497, "b": 4.288, "c": 10.301, "beta": 117.19}, "sites": [["Y", "4i", 0.0104, 0, 0.3318], ["Y", "4i", 0.1887, 0, 0.116], ["Rh", "4i", 0.2719, 0, 0.6577], ["Ge", "4i", 0.3549, 0, 0.4414], ["Ge", "4i", 0.4812, 0, 0.1163]], "relaxed_in": "r²SCAN", "starting_structure": "a calculated one from the Open Quantum Materials Database"}, "values": {"sites": {"Y1": {"Vzz_1e21_V_per_m2": -3.64, "asymmetry": 0.6}, "Y2": {"Vzz_1e21_V_per_m2": -3.02, "asymmetry": 0.67}, "Rh": {"Vzz_1e21_V_per_m2": 8.41, "asymmetry": 0.36}, "Ge1": {"Vzz_1e21_V_per_m2": 9.74, "asymmetry": 0.9, "Vzz_axis": "at 71° to its shortest bond (to Rh)", "isotope": "73Ge", "quadrupole_coupling_size_MHz": 46.1, "highest_NQR_line_MHz": 7.16}, "Ge2": {"Vzz_1e21_V_per_m2": 9.46, "asymmetry": 0.01, "Vzz_axis": "towards a neighbouring Ge", "isotope": "73Ge", "quadrupole_coupling_size_MHz": 44.8, "highest_NQR_line_MHz": 7.47}}}, "ground_state": {"method": "r²SCAN", "program": "dft", "energy_above_hull_meV_per_atom": 0, "magnetic_order": "none"}, "notes_on_the_results": {"notes": ["By Löwdin's projections, Ge1's p orbital along the axis of Vzz holds 0.90 electrons, and the two across it 1.06 each on average; Ge2's p orbital along the axis of Vzz holds 0.90 electrons, and the two across it 1.15 each on average. These counts move charge from anions to cations, so they compare only between sites with like neighbours, and to about 0.03 electron. In our tests such counts followed large changes of a gradient, but not always those of about 10%.", "At Y1, Y2 and Rh, a coarser mesh of k-points may change the gradient by up to a quarter, or by 0.04 × 10²¹ V/m² where it is small.", "Where the asymmetry is near 1, Vzz's sign and axis say little."]}, "run_times": {"this_property": ["r²SCAN single point with electric field gradients, 2 runs (10 atoms): 27 s (960 k-points) and 51 s (2,304 k-points) on 16 vCPUs (AMD EPYC).", "r²SCAN single point (10 atoms, 480 k-points): 18 s on 16 vCPUs (AMD EPYC).", "Together these used 26 vCPU-minutes."]}}